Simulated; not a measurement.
{"formula": "PrNi2Sn2", "space_group": "I4/mmm", "property": "plasma frequency and Fermi velocity", "method": {"name": "r²SCAN", "program": "Our DFT code and BoltzTraP2 26.3.1", "known_error": "In our tests on 28 metals, its plasma frequencies missed the measured ones by 13% in the median and were mostly too high, most of all in the magnets Fe and FeSn, at 1.7 and 2.6 times the measured."}, "notes": ["BoltzTraP2 interpolated the bands from 180 irreducible k-points. The sums over the Fermi surface are at 300 K, without spin–orbit coupling. The plasma frequency is Drude's, unscreened. All electrons are taken to have one mean free path λ, which isn't calculated. Correlations that make electrons heavier are left out.", "The remaining notes are on the crystal's structure and ground state.", "A real form can lie above another if it is made at high pressure or temperature. DFT can also misrank two forms, as r²SCAN puts rutile above anatase, and hcp Co above bcc.", "Pr is calculated as trivalent, with its 4f electrons held in the core, so their moment and levels are left out. Its PAW file is pslibrary's, regenerated with an added f projector that was set by agreement with VASP.", "The ground state's values with spin–orbit coupling are our DFT code's without it, plus the changes that VASP finds in r²SCAN, since our DFT code can't add it with our PAW files that hold 4f electrons in the core."], "caution": "The crystal's structure or ground state is in some doubt; see the notes after the results.", "values": {"plasma_frequency_eV": 4.69, "rms_fermi_velocity_1e5_m_per_s": 5.08, "resistivity_times_mean_free_path_1e-16_ohm_m2": 12.4, "lowest_plasma_frequency_eV": 4.4, "highest_plasma_frequency_eV": 5.23, "resistivity_times_mean_free_path_along_best_axis_1e-16_ohm_m2": 10.7, "resistivity_times_mean_free_path_along_worst_axis_1e-16_ohm_m2": 13.4}, "structure": {"cell": {"a": 4.427, "c": 10.414}, "sites": [["Pr", "2a", 0, 0, 0], ["Ni", "4d", 0, 0.5, 0.25], ["Sn", "4e", 0, 0, 0.3616]], "relaxed_in": "r²SCAN", "starting_structure": "a calculated one from the Materials Project"}, "ground_state": {"method": "r²SCAN", "program": "our DFT code", "energy_above_hull_meV_per_atom": 45, "magnetic_order_without_4f_moments": "none"}, "notes_on_the_results": {"notes": ["The plasma frequency is 4.40 eV in the ab plane and 5.23 along c, with a root mean square of 4.69. On their own k-mesh, these sums have 0.67 states per eV and atom at the Fermi level.", "The resistivity times λ is 13.4 × 10⁻¹⁶ Ω m² in the ab plane and 10.7 along c, with a harmonic mean of 12.4.", "The remaining notes are on the crystal's structure and ground state.", "The crystal lies 45 meV per atom above another structure of this formula, one built by analogy with a form of NdNi₂Sn₂, in space group P4/nmm."]}, "run_times": {"this_property": ["Our DFT code, r²SCAN single point with band energies, 3 runs (5 atoms, 512 k-points): from 12 s (bands at 89 k-points) to 15 s (bands at 180 k-points) on 4 vCPUs (AMD EPYC), summing to 41 s.", "BoltzTraP2, band interpolation and Boltzmann transport, 2 runs (5 atoms, 4 bands): 6 s (89 irreducible k-points) and 7 s (180 irreducible k-points) on 4 vCPUs (Intel Xeon).", "Together these used 3.6 vCPU-minutes."]}}